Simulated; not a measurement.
{"material": "amorphous In₆₀Sn₄₀ oxide", "nominal_atomic_percent": {"In": 22.22, "O": 62.96, "Sn": 14.81}, "how_its_cells_were_made": "The learned potential PET-MAD-S 1.6 cooled 6 melts of about 99 atoms (starting temperature 3400 to 4000 K) at 76 to 250 K/ps, with its pressure corrected to DFT's, to 45% of their starting temperature, and then to 300 K in a few ps. VASP, in r²SCAN+rVV10 without spin, then relaxed each glass's atoms and volume at 0 K. Springs kept the hot anions from pairing. So fast a quench leaves more disorder than a real glass has, and the composition may really crystallise or unmix.", "cell": "Number 5 of 6. One cell's values scatter about the glass's.", "atoms_in_the_cell": {"In": 22, "O": 63, "Sn": 15}, "structure": {"method": "A learned potential's quench, last relaxed in r²SCAN+rVV10 by our DFT code.", "cubic_cell_side_angstrom": 10.887, "positions_angstrom": {"In": [[3.46, 7.05, 1.2], [0.46, 4.87, 2.51], [6.75, 1.75, 7.24], [9.18, 7.5, 5.29], [2.6, 1.79, 2.33], [9.89, 2.44, 5.01], [3.93, 1.12, 9.69], [1.12, 5.53, 6.14], [8.38, 5.04, 3.33], [9.54, 1.58, 1.75], [10.31, 7.83, 1.17], [9.62, 4.78, 10.77], [7.77, 10.39, 4.03], [9.09, 4.75, 7.3], [6.23, 6.13, 6.25], [2.48, 4.05, 10.5], [5.83, 9.22, 7.03], [7.72, 10.26, 10.44], [3.73, 6.25, 8.62], [6.28, 4.17, 9.33], [7.83, 7.21, 9.61], [4.58, 9.18, 10.17]], "O": [[5.09, 4.88, 7.62], [8.21, 5.58, 5.32], [3.25, 8.38, 2.85], [7.32, 5.34, 10.79], [7.21, 7.99, 6.11], [0.7, 1.51, 9.37], [4.38, 2.83, 3.3], [4.22, 9.79, 5.58], [7.0, 3.62, 2.71], [8.23, 8.4, 0.58], [1.89, 3.61, 3.2], [8.46, 8.43, 3.4], [4.25, 0.36, 2.05], [7.83, 2.69, 5.54], [10.87, 6.4, 4.31], [5.12, 2.22, 6.04], [2.61, 6.26, 4.69], [5.39, 4.81, 4.84], [2.67, 3.98, 5.82], [5.98, 9.34, 3.4], [2.29, 0.16, 3.67], [1.19, 9.87, 7.78], [4.17, 9.95, 8.2], [9.68, 0.29, 10.52], [5.16, 2.44, 8.67], [5.67, 0.13, 10.66], [2.88, 1.58, 7.76], [4.07, 5.33, 2.2], [0.71, 1.17, 5.49], [4.54, 5.09, 10.48], [10.19, 3.94, 8.93], [10.31, 6.68, 7.07], [7.81, 0.5, 8.66], [3.08, 2.28, 0.33], [10.63, 3.95, 6.17], [6.42, 1.08, 3.6], [8.92, 2.82, 0.23], [0.46, 8.87, 10.49], [9.76, 9.6, 5.57], [7.77, 0.29, 1.53], [2.79, 10.47, 10.51], [1.38, 6.74, 1.81], [7.21, 10.73, 6.18], [9.57, 5.89, 1.78], [6.73, 6.17, 2.55], [2.56, 4.47, 8.48], [4.47, 7.49, 7.04], [9.94, 6.74, 9.98], [5.37, 8.01, 0.86], [1.54, 8.9, 5.26], [5.87, 2.9, 0.48], [3.2, 7.57, 10.11], [1.88, 7.26, 7.71], [7.46, 5.85, 8.09], [0.26, 9.02, 2.83], [9.62, 0.65, 3.72], [9.82, 3.4, 3.11], [7.85, 3.13, 8.35], [0.68, 0.98, 1.54], [9.88, 1.2, 7.38], [9.25, 8.88, 8.51], [6.53, 8.79, 9.15], [0.71, 4.33, 0.51]], "Sn": [[3.5, 4.54, 4.03], [3.84, 3.29, 7.24], [1.06, 0.99, 7.45], [0.45, 10.44, 4.28], [1.54, 7.63, 3.66], [6.9, 8.07, 2.15], [5.98, 1.24, 1.58], [8.89, 10.31, 7.24], [6.11, 2.89, 4.41], [5.84, 4.73, 1.36], [4.07, 10.02, 3.61], [0.86, 10.85, 10.71], [0.14, 7.91, 8.64], [2.86, 8.94, 6.88], [9.45, 2.05, 9.3]]}}, "density": {"method": "The volume that VASP's r²SCAN+rVV10 gave after the learned potential's quench.", "known_error": "It was 4% from the measured density (root mean square) in 45 oxide glasses and dense films.", "g_per_cm3": 6.84}, "thermal_conductivity": {"method": "Calculated by the harmonic theory of Allen and Feldman, in r²SCAN+rVV10 without spin, by our plane-wave PAW DFT code. That relaxed the cell's atoms again at its volume, to 0.003 eV/Å, and found its force constants by perturbation theory, at 500 eV and Γ. They were interpolated to 4×4×4 wavevectors, with the long-ranged forces of the Born charges. A mode's diffusivity sums its couplings to the others by the heat flux, and we gave that sum's delta function a Gaussian's standard deviation of 1.1 meV, which is four spacings of the lower half of the modes. The modes have Bose–Einstein statistics, and the structure is frozen at every temperature. Anharmonicity, the long free paths of sound waves, any electrons' heat and a film's interfaces are left out.", "known_error": "It usually reads low, and it failed its check on films. For about 55 bulk oxide glasses at room temperature, it gave a median 0.8 of the measured value, and 0.65 to 1.1 for eight in ten. About a quarter of those were measured as diffusivities, which we multiplied by our own heat capacities. For 19 oxide and nitride films the median was 0.8 too, but that range was 0.5 to 1.6, and it predicted the changes between one laboratory's films no better than assuming none. In–Zn and In–Ga–Zn oxides read 0.45 to 0.75, and no oxide of Hf or Zr could be checked. Other temperatures are nearly unchecked, and the cold values can be much lower still, as Si₃N₄'s was at 100 K.", "at_300_k_w_per_m_k": 0.82, "along_x_y_and_z_at_300_k_w_per_m_k": [0.848, 0.802, 0.809], "by_temperature_w_per_m_k": {"100 K": 0.445, "150 K": 0.592, "200 K": 0.696, "250 K": 0.769, "300 K": 0.82, "400 K": 0.881, "500 K": 0.914, "600 K": 0.934}}, "dielectric_response": {"method": "Perturbation theory in r²SCAN+rVV10 by our DFT code, on a shifted 2×2×2 mesh, with the ions' part from the harmonic modes at Γ. One soft mode can dominate that part in a cell.", "known_error": "These weren't themselves checked against measurements. In 356 oxide cells both constants were a median 2% above those of a method in VASP, whose static constant erred by about 25% against measured oxides. That one was 1.6 to 1.8 times too high for five of nine films with much La or Zr, and only 0.4 to 0.6 of the four highest measured constants, those of Nb₂O₅, SrTa₂O₆, LaLuO₃ and a bismuth borate.", "electronic_dielectric_constant": 4.44, "static_dielectric_constant": 14.3, "mean_born_charges_e": {"In": 3.34, "O": -2.13, "Sn": 4.04}}, "notes_on_the_results": {"remarks": ["2 of the 6 melts showed Bragg peaks at first, and ended amorphous only when cooled again, faster."]}, "run_times": ["r²SCAN+rVV10 relaxation, perturbation theory with a field and Allen–Feldman sums in our DFT code (100 atoms): 677 s on 16 vCPUs (AMD EPYC)."]}